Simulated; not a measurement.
{"formula": "NaI·2H2O", "space_group": "P-1", "property": "spin–orbit splittings at the band edges", "method": {"name": "r²SCAN with spin–orbit coupling", "program": "dft", "known_error": "In our tests on 11 semiconductors with no atom heavier than tellurium, r²SCAN's split-off energies were typically 5% under the measured ones (in Carrier and Wei, arXiv:cond-mat/0403409), while its gaps are usually too narrow, and its spin splittings have had only one test against measurement (Sakano et al., arXiv:1205.3005)."}, "notes": ["The bands, and so the gap, were made self-consistent with spin–orbit coupling, with no atom moved.", "The crystal has an inversion, which with time reversal keeps every level twofold, so no band's spins are split.", "The remaining notes are on the crystal's structure and ground state.", "The gap in r²SCAN+rVV10 is typically 20 to 30% too narrow, by our tests.", "With spin–orbit coupling a gap in r²SCAN+rVV10 is usually too narrow, so it needn't be nearer the real one than the gap without."], "structure": {"cell": {"a": 5.857, "b": 7.066, "c": 7.076, "alpha": 109.6, "beta": 98.53, "gamma": 114.44}, "sites": [["Na", "2i", 0.1815, 0.3588, 0.0176], ["O", "2i", 0.2172, 0.7195, 0.2126], ["O", "2i", 0.3802, 0.5133, 0.7894], ["H", "2i", 0.2049, 0.7603, 0.3552], ["H", "2i", 0.2862, 0.3893, 0.6453], ["H", "2i", 0.34, 0.6322, 0.7825], ["H", "2i", 0.3861, 0.8458, 0.2298], ["I", "2i", 0.1318, 0.8768, 0.7223]], "relaxed_in": "r²SCAN+rVV10", "starting_structure": "a measured one from the Crystallography Open Database"}, "values": {"r²SCAN_gap_without_the_coupling_eV": 4.41, "r²SCAN_gap_with_the_coupling_eV": 4.2, "valence_top_at": "Γ", "conduction_bottom_at": "Γ", "valence_spin_splitting_meV": 0, "valence_spin_splitting_coefficient_α_eV_Å": 0, "conduction_spin_splitting_meV": 0, "conduction_spin_splitting_coefficient_α_eV_Å": 0}, "ground_state": {"method": "r²SCAN+rVV10", "program": "dft", "energy_above_hull_meV_per_atom": 0, "magnetic_order": "none"}, "notes_on_the_results": {"notes": ["Without the coupling, neither edge is a threefold level that lies clear of the other bands, so no split-off energy is given."]}, "run_times": {"this_property": ["r²SCAN single point (16 atoms, 48 k-points): 12 s on 4 vCPUs (AMD EPYC).", "r²SCAN single point (16 atoms, 180 k-points): 13 s on 16 vCPUs (AMD EPYC).", "r²SCAN single point with band energies, 2 runs (16 atoms, 48 k-points): 5 s (bands at 60 k-points) and 9 s (bands at 180 k-points) on 16 vCPUs (AMD EPYC).", "r²SCAN+SOC single point with band energies (16 atoms, 48 k-points, with a search for the band edges over many further k-points): 11 s on 16 vCPUs (AMD EPYC).", "Together these used 11 vCPU-minutes."]}}